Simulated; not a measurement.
{"formula": "Ba2MgUO6", "space_group": "Fm-3m", "property": "lattice thermal conductivity", "of": {"temperature_K": 300}, "method": {"name": "the phonons' Boltzmann equation by relaxation times, with three-phonon and isotope scattering, and wave-like tunnelling between branches, on forces from r²SCAN", "program": "The DFT code and phono3py 4.13, with our own scripts for the force constants", "known_error": "In our tests near 300 K, some in PBEsol, crystals that were too anharmonic for this method or had imaginary modes came out at 0.3 to 4 times the measured value."}, "notes": ["The vibrations are calculated without spin–orbit coupling, which can shift them with such heavy atoms.", "The remaining notes are on the crystal's structure and ground state.", "Where empty 5f levels set the gap, that in r²SCAN can be far narrower than a hybrid functional's, and we haven't tested it against measurement.", "With spin–orbit coupling a gap in r²SCAN is usually too narrow, so it needn't be nearer the real one than the gap without."], "caution": "Some of these results are doubtful; see the notes after them.", "structure": {"cell": {"a": 8.391}, "sites": [["Ba", "8c", 0.25, 0.25, 0.25], ["Mg", "4a", 0, 0, 0], ["U", "4b", 0.5, 0.5, 0.5], ["O", "24e", 0.2518, 0, 0]], "relaxed_in": "r²SCAN", "starting_structure": "a calculated one from the Materials Project"}, "values": {"conductivity_W_per_m_K": null}, "ground_state": {"method": "r²SCAN", "program": "dft", "energy_above_hull_meV_per_atom": 0, "magnetic_order": "none"}, "notes_on_the_results": {"notes": ["The conductivity isn't settled, since the fitted force constants give imaginary phonons, among them one of 19i cm⁻¹ at Γ, with 100% of its kinetic energy on O, so the crystal may be unstable at 0 K in this method, though the error from the fit or the k-points can be as large in a soft mode.", "With the imaginary modes simply left out, phono3py gives 4.4 W/(m K) at 300 K, as a mean over directions. That is by relaxation times and tunnelling, and without four-phonon scattering. It may be far off, and counts as no value. In our test in DFT, five real crystals with modes of up to 110i cm⁻¹ came out at 0.3 to 1.9 times their measured conductivities.", "Its harmonic spectrum, by frozen waves, leaves it unsettled whether any mode is imaginary. The lowest came out at 6i cm⁻¹ at Γ."]}, "run_times": {"this_property": ["Drawing of randomly displaced supercells: 1 s on 4 vCPUs (AMD EPYC).", "r²SCAN single point, 46 runs: from 16 s (30 atoms, 2×2×2 k-mesh) to 50 s (40 atoms, 2×2×2 k-mesh) on 4 vCPUs (AMD EPYC), summing to 26 min.", "r²SCAN single point, 10 runs (50 atoms): from 15 s (2×2×2 k-mesh) to 28 s (12 k-points) on 16 vCPUs (AMD EPYC), summing to 3.3 min.", "r²SCAN DFPT permittivity and Born charges with their ground state (10 atoms, 5×5×5 k-mesh, 6×6×6 k-mesh for the field's response in a reduced basis, 10×10×10 k-mesh for the sum of the electric susceptibility): 2.3 min on 4 vCPUs (AMD EPYC).", "phono3py, harmonic phonons, after a fit of force constants to given forces (10 atoms, 729 q-points): 11 s on 16 vCPUs (AMD EPYC).", "phono3py, phonon Boltzmann transport by relaxation times with three-phonon scattering, after a fit of force constants to given forces (10 atoms, 729 q-points): 19 s on 16 vCPUs (AMD EPYC).", "Together these used 2.9 vCPU-hours."]}}